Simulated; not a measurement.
{"formula": "Zr4RhCu", "space_group": "I422", "property": "plasma frequency and Fermi velocity", "method": {"name": "r²SCAN", "program": "The DFT code and BoltzTraP2 26.3.1", "known_error": "In our tests on 28 metals, its plasma frequencies missed the measured ones by 13% in the median and were mostly too high, most of all in the magnets Fe and FeSn, at 1.7 and 2.6 times the measured."}, "notes": ["BoltzTraP2 interpolated the bands from 1183 irreducible k-points. The sums over the Fermi surface are at 300 K, without spin–orbit coupling. The plasma frequency is Drude's, unscreened. All electrons are taken to have one mean free path λ, which isn't calculated. Correlations that make electrons heavier are left out."], "caution": "The crystal's structure or ground state is in some doubt; see the notes after the results.", "values": {"plasma_frequency_eV": 2.77, "rms_fermi_velocity_1e5_m_per_s": 2.26, "resistivity_times_mean_free_path_1e-16_ohm_m2": 15.9, "lowest_plasma_frequency_eV": 2.74, "highest_plasma_frequency_eV": 2.82, "resistivity_times_mean_free_path_along_best_axis_1e-16_ohm_m2": 14.7, "resistivity_times_mean_free_path_along_worst_axis_1e-16_ohm_m2": 16.6}, "structure": {"cell": {"a": 6.603, "c": 5.315}, "sites": [["Zr", "8j", 0.3383, 0.8383, 0.25], ["Rh", "2a", 0, 0, 0], ["Cu", "2b", 0, 0, 0.5]], "relaxed_in": "r²SCAN", "starting_structure": "a calculated one, made by putting other elements into a structure from the Materials Project or the Crystallography Open Database and relaxing it with the learned potential PET-OMat"}, "ground_state": {"method": "r²SCAN", "program": "dft", "energy_above_hull_meV_per_atom": 12, "magnetic_order": "none"}, "notes_on_the_results": {"notes": ["The plasma frequency is 2.74 eV in the ab plane and 2.82 along c, with a root mean square of 2.77. On their own k-mesh, these sums have 1.11 states per eV and atom at the Fermi level.", "The resistivity times λ is 16.6 × 10⁻¹⁶ Ω m² in the ab plane and 14.7 along c, with a harmonic mean of 15.9.", "The remaining notes are on the crystal's structure and ground state.", "The crystal lies 12 meV per atom above another structure of this formula, one from our own calculations in space group P4/nbm."]}, "run_times": {"this_property": ["r²SCAN single point with band energies, 2 runs (6 atoms, 360 k-points): 19 s (bands at 75 k-points) and 23 s (bands at 196 k-points) on 4 vCPUs (AMD EPYC).", "r²SCAN single point with band energies, 5 runs (6 atoms, 360 k-points): from 11 s (bands at 320 k-points) to 27 s (bands at 1,183 k-points) on 16 vCPUs (AMD EPYC), summing to 82 s.", "BoltzTraP2, band interpolation and Boltzmann transport, 4 runs (6 atoms, 7 bands): from 4 s (75 irreducible k-points) to 12 s (1,183 irreducible k-points) on 4 vCPUs (AMD EPYC), summing to 26 s.", "Together these used 26 vCPU-minutes."]}}